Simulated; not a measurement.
{"formula": "Ti3AlC2", "space_group": "P6_3/mmc", "property": "the elastic constants, and the bulk, shear and Young's moduli", "method": {"name": "small strains, starting from the crystal as relaxed in LAK", "program": "VASP 6.6.1", "run_in": "LAK", "as_run": ["VASP strained the relaxed crystal, in LAK."], "in_general": "The cell is strained slightly along each independent direction, its atoms are relaxed, and the elastic constants are read from the stresses, in the ground state's own method and magnetic order. The moduli are Hill's means for a dense polycrystal at 0 K. They say how a perfect crystal gives at first, and nothing of when it yields or breaks. Our DFT code, VASP or ABINIT gives the forces and stresses, and our own scripts fit the constants to them. Outside our DFT code they also relax the atoms, and they correct VASP's stress for its cutoff."}, "notes": ["VASP strained the relaxed crystal, in LAK."], "structure": {"cell": {"a": 3.084, "c": 18.735}, "sites": [["Ti", "2a", 0, 0, 0], ["Ti", "4f", "1/3", "2/3", 0.1273], ["Al", "2b", 0, 0, 0.25], ["C", "4f", "1/3", "2/3", 0.5693]], "relaxed_in": "LAK", "starting_structure": "a calculated one from the Materials Project"}, "values": {"bulk_modulus_in_GPa": 169, "shear_modulus_in_GPa": 141, "Young's_modulus_in_GPa": 330}, "notes_on_the_results": {"notes": ["Elastic constants in GPa (atoms relaxed under strains of about 2%, x along a and y in the plane of a and b): C₁₁ = 380, C₁₂ = 78.7, C₁₃ = 70.8, C₃₃ = 325, C₄₄ = 133.", "A polycrystal, by Hill's mean: bulk modulus 169 GPa, shear modulus 141 GPa, Young's modulus 330 GPa, Poisson's ratio 0.17."]}, "run_times": {"this_calculation": ["The learned potential PET-OMat, finite-difference Hessian to precondition DFT's relaxation, 4 runs (12 atoms): 5 to 6 s each on 4 vCPUs (AMD EPYC), summing to 21 s.", "VASP, LAK relaxation in a fixed cell for the elastic constants, 2 runs (12 atoms, 1,083 k-points, 3 steps): 11 to 12 min each on 16 vCPUs (AMD EPYC).", "VASP, LAK relaxation in a fixed cell for the elastic constants, 2 runs (12 atoms, 1,083 k-points): 23 min (3 steps) and 31 min (5 steps) on 32 vCPUs (AMD EPYC).", "Together these used 35 vCPU-hours."]}}